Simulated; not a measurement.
{"subject": "Diffusion of one Ni adatom on monolayer h-BN under 3% of biaxial tension", "series": ["Adatoms on monolayer h-BN under 3% of biaxial tension, in which the adatom changes", "Ni adatoms on monolayer h-BN, under strain, in which the biaxial strain changes"], "substrate": "The cell has B₂₅N₂₅ and one adatom, in 12.87 × 12.87 Å at 60°, and is 15.5 Å high. The sheet is free-standing, with no atom held, and its unstrained r²SCAN+rVV10 lattice constant is 2.499 Å. The clean slab was relaxed in each semilocal method, also from one random shake, which found nothing lower by over 0.02 eV.", "method": {"r²SCAN+rVV10": "Plane-wave PAW in the DFT code, with a cutoff of 510 eV (the middle of a smooth one), 2 × 2 k-points centred on Γ, Gaussian smearing of 0.01 eV extrapolated to zero, and a dipole correction. Spin is collinear, with a free moment. Each site and saddle is converged to 0.03 eV/Å on DFT's own forces, and each saddle's DFT curvature along its path is negative or nearly zero, unless a doubt says otherwise. Forces had an SCF tolerance of 1e-6 eV an atom, which is looser than the default. Each energy had the default, and the program's search for lower electronic states.", "rev-vdW-DF2": "Converged in the same way at its own lattice constant (+0.4%), with a cutoff of 510 eV. r²SCAN+rVV10's points didn't give its barriers, so it had a search of its own, from those paths.", "PBEsol": "Converged in the same way at its own lattice constant (+0.2%), with a cutoff of 510 eV. Its points began at r²SCAN+rVV10's, and it had no search of its own for other sites or paths.", "HSE06+D3(BJ)": "Single points on r²SCAN+rVV10's structures, at 510 eV, with the search for lower electronic states. D3 has its published weights, under which its coefficients can jump along a path, so the barriers are HSE06's without it. Only each route's highest saddle was repeated.", "search": "The learned potential PET-OMat-S v1.0.0, corrected to this case's 31 r²SCAN+rVV10 points, proposed the structures. From 6 unlike places it found 1 site and traced 1 path between sites. Exchange with the surface's atoms isn't covered. Every energy here is DFT's, but which sites a saddle joins, and the stability of each point in other directions, rest on that corrected potential.", "left_out": "The energies have no zero-point or thermal part, and no spin–orbit coupling. The cell is neutral, and the surface has no defects but those named."}, "known_errors": ["Against 87 measured barriers on flat faces, mostly of metals, r²SCAN+rVV10's median error is 26% (0.08 eV), more often too high than too low, which misses our mark of 20%. Between cases that share an adatom or a substrate and differ by over 0.1 eV, it has the right order in 169 of 186 pairs, with a mean error of 47% of the mean difference. The measurements have errors too, and those of different laboratories sometimes differ severalfold. Only 9 of them aren't on metals (Ge(001), Si(001), TiO2(110), graphene), and there the median error is 31% (0.09 eV), or 26% in PBEsol.", "Against 26 measured adsorption energies of metal atoms, nearly all on metals, r²SCAN+rVV10's median error is 26% (0.53 eV; always guessing the measured median gives 15%), and it binds too strongly in 21. That misses our mark of 10%.", "A harder search from other starts, begun on another potential, was made for 10 random cases of this sort. It changed 1 of 8 barriers by over 0.03 eV (+0.03 eV), and 1 more had a value in only one of the searches. Rearranged structures are only met by chance, and it met one over 0.1 eV below the usual search's lowest in none of those cases. In one its lowest site was 0.4 eV (15%) higher.", "In 5 random cases on sheets, a wider cell changed barriers by a mean of 0.01 eV (2% of their mean size) and at most 0.02 eV, and adsorption energies by a mean of 0.03 eV (1% of their mean size) and at most 0.08 eV. In 1 case the larger cell gave no barrier."], "meanings": "An adsorption energy is from the clean slab and the free atom, and is negative where the atom binds. A barrier for hopping is the highest saddle on the lowest route that was found from the adatom's lowest site to a copy of it, less that site's energy. A structure counts as rearranged, and not as a site, if an atom of the slab has left its place, or if the adatom lies over 2 Å below where it would touch the slab from above (by covalent radii).", "doubts": ["Some of these results are doubtful; see the notes after them."], "energies_eV": {"barrier for hopping, in the easiest direction": {"r²SCAN+rVV10": 0.375, "rev-vdW-DF2": 0.378, "PBEsol": 0.301, "HSE06": 0.384}, "adsorption energy": {"r²SCAN+rVV10": -0.878, "rev-vdW-DF2": -1.346, "PBEsol": -1.765, "HSE06+D3(BJ)": -0.336}}, "agreement_between_methods": ["The barrier for hopping spans 0.083 eV among these 4 methods, or 23% of their mean size.", "The adsorption energy spans 1.429 eV among these 4 methods, or 132% of their mean size.", "They agree on the sign of each energy that more than one of them gives."], "rates_per_second": {"about": "At 25, 100, 250 and 400 °C, for crossing one copy of that saddle from the site that its barrier counts from, by transition-state theory with no tunnelling or recrossing. Every method takes r²SCAN+rVV10's prefactors, which treat the adatom alone, on a held slab, as a quantum harmonic oscillator. The prefactors haven't been checked against measurements, and an error of 0.1 eV in a barrier changes a rate 49-fold at 25 °C and 5.6-fold at 400 °C.", "hopping, in the easiest direction": {"prefactor": "2.8e12, 2.8e12, 2.7e12, 2.7e12 (from vibrations of 2.1, 2.1 and 8.7 THz at the site, and 2.4 and 6.1 THz across the saddle)", "r²SCAN+rVV10": "1.3e6, 2.4e7, 6.7e8, 4.2e9", "rev-vdW-DF2": "1.1e6, 2.2e7, 6.2e8, 4.0e9", "PBEsol": "2.3e7, 2.4e8, 3.4e9, 1.5e10", "HSE06": "9.1e5, 1.8e7, 5.5e8, 3.6e9", "fastest_over_slowest": "25, 13, 6.3, 4.2"}}, "routes_in_r²SCAN+rVV10": {"barrier for hopping, in the easiest direction": "Routes of this height span the whole plane. On the corrected potential one of them has 1 move, of 2.6 Å, and advances by (-2.6, 0.0) Å."}, "sites_and_saddles_in_r²SCAN+rVV10": {"lowest site": {"place": "the site above N", "nearest_neighbours_A": "1 N at 1.83, 2 B at 2.27, 1 B at 2.28", "height_over_the_clean_slab's_outermost_atom_A": 1.75, "most_displaced_atom_of_the_slab": "N, by 0.07 Å", "adatom's_Bader_charge_e": 0.19, "adatom's_Hirshfeld_moment_muB": 0.0, "highest_filled_and_lowest_empty_level_at_the_sampled_k_points_from_the_vacuum_eV": {"r²SCAN+rVV10": [-4.13, -2.54], "HSE06+D3(BJ)": [-4.54, -2.13]}, "atoms_around_the_adatom_A": "Ni 0.00 0.00 0.00; N 0.00 0.00 -1.83; B 1.31 -0.75 -1.70; B -1.31 -0.75 -1.70; B 0.00 1.52 -1.70; N 1.29 -2.24 -1.75; N -1.29 -2.24 -1.75; N 2.59 0.01 -1.75; N -2.59 0.01 -1.75; N 1.30 2.24 -1.75; N -1.30 2.24 -1.75; B 0.00 -2.98 -1.75; B 2.58 1.49 -1.75; B -2.58 1.49 -1.76"}, "saddle of the hop": {"energy_over_the_lowest_site_eV": 0.375, "place": "a hexagon's centre", "nearest_neighbours_A": "1 N at 2.06, 2 B at 2.09, 2 N at 2.23, 1 B at 2.25", "height_over_the_clean_slab's_outermost_atom_A": 1.52, "most_displaced_atom_of_the_slab": "N, by 0.05 Å", "adatom's_Bader_charge_e": 0.25, "adatom's_Hirshfeld_moment_muB": 0.03, "highest_filled_and_lowest_empty_level_at_the_sampled_k_points_from_the_vacuum_eV": {"r²SCAN+rVV10": [-3.6, -2.49], "HSE06+D3(BJ)": [-4.39, -1.98]}, "adatom's_rough_share_of_the_motion_along_the_path": 0.94, "atoms_around_the_adatom_A": "Ni 0.00 0.00 0.00; N 1.16 -0.67 -1.57; B 1.17 0.84 -1.51; B -0.14 -1.43 -1.51; N -1.43 -0.67 -1.58; N -0.13 1.58 -1.58; B -1.43 0.83 -1.52; B 2.46 -1.42 -1.52; N -0.13 -2.92 -1.53; N 2.46 1.58 -1.53; B -2.72 -1.42 -1.54; B -0.13 3.07 -1.54; N -2.72 1.57 -1.51; N 2.44 -2.90 -1.52; N 3.73 -0.67 -1.52; B 1.15 -3.65 -1.52; B 3.74 0.83 -1.52"}}, "in_the_other_searches": {"rev-vdW-DF2": {"lowest site": {"place": "the site above N", "nearest_neighbours_A": "1 N at 1.84, 3 B at 2.30", "size_of_the_adatom's_moment_muB": 0.0}, "saddle of the easiest hop": {"place": "0.2 Å from a hexagon's centre", "nearest_neighbours_A": "1 N at 2.04, 1 B at 2.09, 1 B at 2.10, 1 N at 2.29, 1 N at 2.30, 1 B at 2.34", "size_of_the_adatom's_moment_muB": 0.0}}}, "clean_surface": {"band_edges_on_a_Γ_centred_3x3_mesh_from_the_vacuum_eV": {"r²SCAN+rVV10": [-6.15, -1.03], "HSE06+D3(BJ)": [-6.68, -0.94]}, "the_same_at_the_k_points_of_the_adatom's_runs,_which_can_miss_the_edges": {"r²SCAN+rVV10": [-6.32, -0.93], "HSE06+D3(BJ)": [-6.86, -0.94]}}, "free_atom": {"moment_muB": {"r²SCAN+rVV10": 2.0, "rev-vdW-DF2": 2.0, "PBEsol": 2.0, "HSE06+D3(BJ)": 2.0}}, "notes_on_the_results": {"doubts": ["In HSE06 a saddle lies above the free atom, so the atom may leave the surface before it makes that hop.", "The search in r²SCAN+rVV10 ended with a site or path that DFT hadn't converged and that might change a barrier.", "For the free atom, the program warned in rev-vdW-DF2 that it couldn't confirm the electronic state as the lowest."]}, "run_times": ["r²SCAN+rVV10 scan of a sheet's lattice constant in the DFT code (2 atoms): 7 s on 8 vCPUs (AMD EPYC).", "r²SCAN+rVV10 relaxation of a clean slab (50 atoms): 43 s on 16 vCPUs (AMD EPYC).", "search for sites and paths on the learned potential PET-OMat-S v1.0.0 (51 atoms): 45 s on 8 vCPUs (AMD EPYC).", "r²SCAN+rVV10 single points that steer the search in the DFT code, 4 runs (51 atoms): 12 to 17 s each on one H100.", "search for sites and paths on the learned potential PET-OMat-S v1.0.0, corrected to the DFT points so far, 5 runs (51 atoms): 52 to 210 s each on 8 vCPUs (AMD EPYC, Intel Xeon).", "r²SCAN+rVV10 points that settle a minimum, and its search for lower states, in the DFT code (51 atoms): 29 s on one H100.", "r²SCAN+rVV10 points that settle a saddle, and its search for lower states, in the DFT code, 3 runs (51 atoms): 56 to 106 s each on one H100.", "r²SCAN+rVV10 single point of a clean slab, with the search for lower states, in the DFT code (50 atoms): 9 s on one H100.", "r²SCAN+rVV10 states of a free atom in the DFT code (1 atoms): 150 s on 8 vCPUs (AMD EPYC).", "r²SCAN+rVV10 single point of a clean slab, for its band edges, in the DFT code (50 atoms): 9 s on 32 vCPUs (Intel Xeon).", "r²SCAN+rVV10 single points for the adatom's vibrations in the DFT code, 2 runs (51 atoms): 20 to 22 s each on one H100.", "rev-vdW-DF2 scan of a sheet's lattice constant in the DFT code (2 atoms): 8 s on 8 vCPUs (AMD EPYC).", "rev-vdW-DF2 relaxation of a clean slab, 2 runs (50 atoms): 9 to 13 s each on one H100.", "rev-vdW-DF2 single point of a clean slab, with the search for lower states, in the DFT code (50 atoms): 10 s on one H100.", "rev-vdW-DF2 states of a free atom in the DFT code (1 atoms): 324 s on 8 vCPUs (AMD EPYC).", "rev-vdW-DF2 points that settle a minimum, and its search for lower states, in the DFT code, 2 runs (51 atoms): 31 to 49 s each on one H100.", "rev-vdW-DF2 points that settle a saddle, and its search for lower states, in the DFT code, 2 runs (51 atoms): 44 to 63 s each on one H100.", "search for sites and paths on the learned potential PET-OMAD-S v1.0.0, corrected to the DFT points so far, 3 runs (51 atoms): 92 to 132 s each on 8 vCPUs (AMD EPYC, Intel Xeon).", "rev-vdW-DF2 single points that steer the search in the DFT code, 2 runs (51 atoms): 15 to 17 s each on one H100.", "PBEsol scan of a sheet's lattice constant in the DFT code (2 atoms): 7 s on 8 vCPUs (AMD EPYC).", "PBEsol relaxation of a clean slab, 2 runs (50 atoms): 8 to 12 s each on one H100.", "PBEsol single point of a clean slab, with the search for lower states, in the DFT code (50 atoms): 9 s on one H100.", "PBEsol states of a free atom in the DFT code (1 atoms): 27 s on 8 vCPUs (AMD EPYC).", "PBEsol points that settle a minimum, and its search for lower states, in the DFT code (51 atoms): 28 s on one H100.", "PBEsol points that settle a saddle, and its search for lower states, in the DFT code (51 atoms): 34 s on one H100.", "HSE06+D3(BJ) single point of a clean slab, with the search for lower states, in the DFT code (50 atoms): 18 s on one H100.", "HSE06+D3(BJ) states of a free atom in the DFT code (1 atoms): 253 s on 8 vCPUs (AMD EPYC).", "HSE06+D3(BJ) single point of a clean slab, for its band edges, in the DFT code (50 atoms): 9 s on one H100.", "HSE06+D3(BJ) single points, with the search for lower states, in the DFT code (51 atoms): 38 s on one H100."]}